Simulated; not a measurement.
{"subject": "A step of wet etching: the Si–O bond of Si(OH)₂–O in the ring Si(OH)₂O(Si(OH)₂O)₃, attacked in water by F⁻, with 3 further water molecules", "context": "The cluster is a free molecule that stands for one site of SiO₂, with no lattice to hold it. The etchant is met in ammonium fluoride and buffered HF. Clusters and etchants are crossed systematically, so this needn't be a workable etch, and one step's rate isn't a film's etch rate.", "cluster_smiles": "O[Si]1(O)O[Si](O)(O)O[Si:1](O)(O)[O:2][Si](O)(O)O1", "etchant_smiles": "[F-:3]", "numbered_atoms": "1 is the centre, 2 leaves it, and 3 or an atom like it attacks. Protons on N, O, S and halogens are free to move, so the names are of the starting forms.", "total_charge": -1, "method": {"search": "A learned potential (OrbMol-v2), with a correction for the solvent that we fitted to DFT, searched at random for the complexes, intermediates and saddles, with protons passing directly or by way of the other molecules. It kept only paths on which the named etchant breaks the named bond, though a water may bind the centre too, and which leave the cluster's other bonds whole. So an attack by another of the molecules, on another bond or on a capping group may be faster. Most of that search ran on a quicker network that we taught to copy the potential, which then refined the lowest. All structures are closed shells, so no path by way of radicals, or of the solid's own electrons and holes, was searched.", "structures_and_vibrations": "B3LYP-D4 in PySCF, in a C-PCM continuum of water with SMD's radii (but at least 2 Å for metals), then converged the lowest candidates, followed each saddle downhill to both its ends by relaxations in short steps, and gave the vibrations, by differences of its forces. Its basis is def2-SVP on H to F, and def2-TZVP on heavier atoms without the main groups' f functions, with diffuse functions on N, chalcogens and halogens. Every structure, vibration and energy here is from DFT or beyond. ", "energies": "Final energies are single points by PySCF, in the def2-TZVPD basis with density fitting, in SMD's continuum of water at 25 °C, with SMD18's radii for Br and I and at least 2 Å for each metal. Elements past Kr have def2's scalar-relativistic core potentials, and there is no other relativity, no spin–orbit coupling and no counterpoise correction. The second continuum is C-PCM, with 1.2 times the van der Waals radii (1.32 Å for H, and at least 2.4 Å for metals) and no surface tensions. The values in a vacuum are on the same structures. There most ions with two or more negative charges don't bind their last electrons, which only the basis holds in. CCSD(T) is a composite estimate of its basis limit in a vacuum, with ωB97M-V's solvation energy added: Hartree–Fock in quadruple zeta, MP2's correlation extrapolated from triple and quadruple zeta (both by PySCF), and Psi4's DLPNO-CCSD(T) less its local MP2 in triple zeta, with its normal cut-offs, but for a tight one on pairs and looser ones on triples. The bases are jun-cc-pV(n+d)Z for H, B to F and Al to Cl, cc-pwCVnZ for the d block, and aug-cc-pwCVnZ less its highest diffuse shell for the heavier p block, with core potentials from Cu on. The d block's outer cores and the heavier p block's d shells are correlated, and other cores are frozen. On 14 small reactions of ours, the local approximation was 0.014 eV (0.6% of their mean size) from canonical CCSD(T) on average, and at most 0.04 eV (3%), and bound every complex a little too weakly.", "charges_and_bond_orders": "Charges, Wiberg's bond orders (both in intrinsic atomic orbitals) and frontier levels are ωB97M-V's in SMD. Atoms are numbered by their lines in that point's own structure, and angles are in degrees.", "free_energies": "A free energy adds to each method's energy the zero-point and thermal terms of a rigid rotor and harmonic oscillator, with Grimme's free-rotor entropy for soft modes, at 1 mol/L. Each state is the lowest arrangement that was found for it, with no symmetry number or entropy of conformers, so values are for one bond. Changes of conformer and of hydrogen bonds, the moves of protons away from an intermediate's centre or within the reactants' and products' complexes, and a metal's uptake of water are all taken to be fast.", "barriers_and_rates": "The barrier is the largest rise in free energy along the path, from the separate reactants, their complex, or any intermediate that is reached before that rise's top. B3LYP-D4, with estimated thermal terms, judges which minima off the path are so reached. But where such a minimum seemed deep enough to raise the barrier, and its way in lay within about 30 kJ/mol of that top, ωB97M-V at 25 °C settles it for all methods. Every method's barrier is along the path that is lowest by ωB97M-V, which needn't be its own lowest. Rates are Eyring's, with no tunnelling or recrossing. The continuum is that of pure water at 25 °C at every temperature, which is a rough stand-in for a hot or concentrated bath, and its own entropy is counted in the energy. Bringing molecules together costs a gas's entropy here, so a barrier from the separate reactants probably grows too fast with temperature, by roughly 15 kJ/mol in 100 K, and these rates give no reliable activation energy."}, "known_errors": "These calculations missed their check against measurements, in every method. On 31 measured rates of molecules in water, ωB97M-V's barriers are 13 kJ/mol (17%) off on average, which is over a hundredfold in rate. It orders 49 of 53 clearly different pairs of molecules' rates rightly, but its differences are about as far off as the measured ones are large. Against 19 etch rates of Si, Ge and their compounds, each taken as one site's barrier, it's 27 kJ/mol (30%) off, and orders only 16 of 21 clear pairs rightly, so it doesn't predict selectivities. Its 22 activation energies are 30 kJ/mol (51%) too low on average. No molecule tested an oxidation, fluoride's attack on Si, or any bond of Si or Ge but Si–O, and nothing tested HfO₂, ZrO₂, a low-k film or any III–V compound but AlN. For Si–O bonds, ωB97M-V's barriers are 13 kJ/mol (19%) too high on average for four methylsiloxanes with H₃O⁺ and OH⁻, but 30 (30%) too low against six etch rates of silica. In our own tests, three new searches in place of the one, with an earlier and less thorough way of following them up, moved 102 barriers by 4 kJ/mol (6%) on average, 13 of them by over 10, and by at most 26. Converging and vibrating the structures again in a triple-zeta basis on every atom moved 21 smaller cases' barriers by 1.2 kJ/mol (1.4%) on average, and by at most 4. The forces leave out the grid's response. Adding it, on a finer grid, moved 34 structures' free energies by 0.3 kJ/mol on average (0.4% of a typical barrier), and by at most 3.", "separate_reactants": {"about": "The zero of every level is the cluster alone at 1 mol/L, and the etchant together with its waters at 1 mol/L, each in the continuum.", "cluster": {"centre": "Si9", "centre's_charge": 1.97, "centre's_neighbours": [{"atoms": "Si9–O12", "group": "O(Si), which leaves", "length_ang": 1.638, "bond_order": 0.69, "charge": -1.02, "hydrogen_bonds_accepted": 0}, {"atoms": "Si9–O8", "group": "O(Si)", "length_ang": 1.635, "bond_order": 0.7, "charge": -1.02, "hydrogen_bonds_accepted": 0, "angle_from_the_leaving_atom": 107}, {"atoms": "Si9–O10", "group": "OH", "length_ang": 1.62, "bond_order": 0.79, "charge": -0.9, "hydrogen_bonds_accepted": 0, "angle_from_the_leaving_atom": 112}, {"atoms": "Si9–O11", "group": "OH", "length_ang": 1.625, "bond_order": 0.77, "charge": -0.91, "hydrogen_bonds_accepted": 0, "angle_from_the_leaving_atom": 111}], "highest_filled_eV": -11.429, "lowest_empty_eV": 0.392}, "etchant_with_its_waters": {"molecules": "F⁻ + 3 H₂O", "highest_filled_eV": -11.043, "imaginary_modes_counted_as_real_per_cm": ["44i"]}}, "mechanism": "associative: the centre takes a new group, and the bond breaks afterwards", "lowest_path_found": [{"point": "the reactants' complex", "molecules": "Si₄H₈O₁₂ + F⁻ + 3 H₂O", "free_energy_at_25_C_kJ_per_mol": {"ωB97M-V": -15.5, "PBE0-D3(BJ)": -24.0, "r²SCAN-D4": -29.8, "LC-ωPBE-D3(BJ)": -10.4, "ωB97M-V in C-PCM": -26.1}, "energy_without_thermal_terms_by_ωB97M-V_kJ_per_mol": -99.4, "centre": "Si9", "centre's_charge": 1.96, "centre's_neighbours": [{"atoms": "Si9–O12", "group": "O(Si), which leaves", "length_ang": 1.628, "bond_order": 0.69, "charge": -1.02, "hydrogen_bonds_accepted": 0}, {"atoms": "Si9–O8", "group": "O(Si)", "length_ang": 1.636, "bond_order": 0.69, "charge": -1.02, "hydrogen_bonds_accepted": 0, "angle_from_the_leaving_atom": 108}, {"atoms": "Si9–O10", "group": "OH", "length_ang": 1.629, "bond_order": 0.77, "charge": -0.94, "hydrogen_bonds_accepted": 0, "angle_from_the_leaving_atom": 110}, {"atoms": "Si9–O11", "group": "OH", "length_ang": 1.62, "bond_order": 0.79, "charge": -0.94, "hydrogen_bonds_accepted": 0, "angle_from_the_leaving_atom": 111}]}, {"point": "saddle 1", "what": "Between the two ends of its descents, Si9–F17 forms.", "unstable_mode_per_cm": "184i", "that_mode_mostly_changes": ["Si9–F17"], "free_energy_at_25_C_kJ_per_mol": {"ωB97M-V": 15.3, "PBE0-D3(BJ)": 18.8, "r²SCAN-D4": 8.5, "LC-ωPBE-D3(BJ)": 26.2, "ωB97M-V in C-PCM": 5.8}, "energy_without_thermal_terms_by_ωB97M-V_kJ_per_mol": -73.9, "centre": "Si9", "centre's_charge": 1.92, "centre's_neighbours": [{"atoms": "Si9–O12", "group": "O(Si), which leaves", "length_ang": 1.633, "bond_order": 0.69, "charge": -1.02, "hydrogen_bonds_accepted": 0}, {"atoms": "Si9–O8", "group": "O(Si)", "length_ang": 1.645, "bond_order": 0.69, "charge": -1.02, "hydrogen_bonds_accepted": 0, "angle_from_the_leaving_atom": 116}, {"atoms": "Si9–O10", "group": "OH", "length_ang": 1.648, "bond_order": 0.76, "charge": -0.91, "hydrogen_bonds_accepted": 0, "angle_from_the_leaving_atom": 120}, {"atoms": "Si9–O11", "group": "OH", "length_ang": 1.703, "bond_order": 0.62, "charge": -0.9, "hydrogen_bonds_accepted": 1, "angle_from_the_leaving_atom": 96}, {"atoms": "Si9–F17", "group": "F", "length_ang": 2.141, "bond_order": 0.24, "charge": -0.65, "hydrogen_bonds_accepted": 2, "angle_from_the_leaving_atom": 84}]}, {"point": "intermediate 1", "what": "an adduct", "molecules": "Si₄H₈O₁₂F⁻ + 3 H₂O", "free_energy_at_25_C_kJ_per_mol": {"ωB97M-V": -1.2, "PBE0-D3(BJ)": 0.3, "r²SCAN-D4": -7.4, "LC-ωPBE-D3(BJ)": 5.2, "ωB97M-V in C-PCM": -9.5}, "energy_without_thermal_terms_by_ωB97M-V_kJ_per_mol": -86.7, "centre": "Si9", "centre's_charge": 1.92, "centre's_neighbours": [{"atoms": "Si9–O12", "group": "O(Si), which leaves", "length_ang": 1.669, "bond_order": 0.64, "charge": -1.02, "hydrogen_bonds_accepted": 0}, {"atoms": "Si9–O8", "group": "O(Si)", "length_ang": 1.737, "bond_order": 0.55, "charge": -1.04, "hydrogen_bonds_accepted": 0, "angle_from_the_leaving_atom": 94}, {"atoms": "Si9–O10", "group": "OH", "length_ang": 1.689, "bond_order": 0.67, "charge": -0.87, "hydrogen_bonds_accepted": 1, "angle_from_the_leaving_atom": 120}, {"atoms": "Si9–O11", "group": "OH", "length_ang": 1.69, "bond_order": 0.67, "charge": -0.88, "hydrogen_bonds_accepted": 1, "angle_from_the_leaving_atom": 116}, {"atoms": "Si9–F17", "group": "F", "length_ang": 1.752, "bond_order": 0.47, "charge": -0.66, "hydrogen_bonds_accepted": 0, "angle_from_the_leaving_atom": 90}]}, {"point": "saddle 2", "what": "Between the two ends of its descents, Si9–O12 breaks.", "unstable_mode_per_cm": "105i", "that_mode_mostly_changes": ["Si9–O12"], "free_energy_at_25_C_kJ_per_mol": {"ωB97M-V": 32.4, "PBE0-D3(BJ)": 34.2, "r²SCAN-D4": 23.5, "LC-ωPBE-D3(BJ)": 45.9, "ωB97M-V in C-PCM": 25.3}, "energy_without_thermal_terms_by_ωB97M-V_kJ_per_mol": -53.3, "centre": "Si9", "centre's_charge": 1.96, "centre's_neighbours": [{"atoms": "Si9–O12", "group": "O(Si), which leaves", "length_ang": 2.406, "bond_order": 0.18, "charge": -1.07, "hydrogen_bonds_accepted": 1}, {"atoms": "Si9–O8", "group": "O(Si)", "length_ang": 1.623, "bond_order": 0.7, "charge": -1.02, "hydrogen_bonds_accepted": 0, "angle_from_the_leaving_atom": 84}, {"atoms": "Si9–O10", "group": "OH", "length_ang": 1.629, "bond_order": 0.78, "charge": -0.92, "hydrogen_bonds_accepted": 0, "angle_from_the_leaving_atom": 86}, {"atoms": "Si9–O11", "group": "OH", "length_ang": 1.641, "bond_order": 0.75, "charge": -0.91, "hydrogen_bonds_accepted": 0, "angle_from_the_leaving_atom": 78}, {"atoms": "Si9–F17", "group": "F", "length_ang": 1.655, "bond_order": 0.54, "charge": -0.6, "hydrogen_bonds_accepted": 1, "angle_from_the_leaving_atom": 174}]}, {"point": "the products' complex", "molecules": "Si₄H₈O₁₂F⁻ + 3 H₂O", "free_energy_at_25_C_kJ_per_mol": {"ωB97M-V": 3.1, "PBE0-D3(BJ)": -4.2, "r²SCAN-D4": -12.8, "LC-ωPBE-D3(BJ)": 11.9, "ωB97M-V in C-PCM": -5.3}, "energy_without_thermal_terms_by_ωB97M-V_kJ_per_mol": -81.9, "centre": "Si9", "centre's_charge": 1.94, "centre's_neighbours": [{"atoms": "Si9–O12", "group": "OH(Si), which leaves", "length_ang": 3.541, "bond_order": 0, "charge": -0.93, "hydrogen_bonds_accepted": 1}, {"atoms": "Si9–O8", "group": "O(Si)", "length_ang": 1.635, "bond_order": 0.69, "charge": -1.03, "hydrogen_bonds_accepted": 0}, {"atoms": "Si9–O10", "group": "O", "length_ang": 1.581, "bond_order": 0.96, "charge": -1.07, "hydrogen_bonds_accepted": 2}, {"atoms": "Si9–O11", "group": "OH", "length_ang": 1.644, "bond_order": 0.72, "charge": -0.91, "hydrogen_bonds_accepted": 1}, {"atoms": "Si9–F17", "group": "F", "length_ang": 1.623, "bond_order": 0.6, "charge": -0.6, "hydrogen_bonds_accepted": 0}]}], "barrier": {"at_25_C_kJ_per_mol": {"ωB97M-V": 47.9, "PBE0-D3(BJ)": 58.3, "r²SCAN-D4": 53.3, "LC-ωPBE-D3(BJ)": 56.2, "ωB97M-V in C-PCM": 51.4}, "range_over_the_methods_kJ_per_mol": 10.4, "that_range_as_percent_of_ωB97M-V's_barrier": 22, "by_ωB97M-V_it_runs": "from the reactants' complex to saddle 2", "its_parts_by_ωB97M-V_kJ_per_mol": {"energy_in_a_vacuum": 52.8, "the_continuum": -6.7, "zero_point_energy": 0.8, "thermal_enthalpy": -1.2, "minus_T_times_entropy": 2.2}, "the_same_rise_by_the_structures'_B3LYP-D4_kJ_per_mol": 66.0}, "rates": [{"celsius": 25, "barrier_by_ωB97M-V_kJ_per_mol": 47.9, "log10_of_the_rate_per_second_with_1_mol_per_L_of_etchant": {"ωB97M-V": 4.4, "PBE0-D3(BJ)": 2.6, "r²SCAN-D4": 3.5, "LC-ωPBE-D3(BJ)": 2.9, "ωB97M-V in C-PCM": 3.8}, "log10_of_the_dilute_rate_constant_from_the_separate_reactants_by_ωB97M-V_L_per_mol_s": 7.1}, {"celsius": 80, "barrier_by_ωB97M-V_kJ_per_mol": 48.1, "log10_of_the_rate_per_second_with_1_mol_per_L_of_etchant": {"ωB97M-V": 5.7, "PBE0-D3(BJ)": 4.2, "r²SCAN-D4": 4.9, "LC-ωPBE-D3(BJ)": 4.2, "ωB97M-V in C-PCM": 5.2}}], "net_reaction": {"about": "That bond's reaction with the neutral reagent, between separate molecules in the continuum with no explicit water, each at 1 mol/L but for water, which is pure. Against eight measured equilibria, ωB97M-V's net reactions are 28 kJ/mol (109%) too favourable for the four in which HF replaces a borate's OH, and 6 (47%) off on average for the rest. Against the NBS tables (Wagman et al., J. Phys. Chem. Ref. Data 11, Suppl. 2, 1982), ωB97M-V in SMD hydrates a lone HF 14 kJ/mol (43%) too weakly, and a water 4 kJ/mol (16%) too strongly, which by itself makes the side with HF too high.", "smiles": "F + O[Si]1(O)O[Si](O)(O)O[Si](O)(O)O[Si](O)(O)O1 >> O[Si](O)(O)O[Si](O)(O)O[Si](O)(O)O[Si](O)(O)F", "free_energy_at_25_C_kJ_per_mol": {"ωB97M-V": -14.3, "PBE0-D3(BJ)": -16.8, "r²SCAN-D4": -22.0, "LC-ωPBE-D3(BJ)": -10.8, "CCSD(T)": -14.7, "ωB97M-V in C-PCM": -13.0}, "energy_without_thermal_terms_by_ωB97M-V_kJ_per_mol": -54.1}, "other_saddles_or_held_points": {"about": "These are the structures' own B3LYP-D4 energies, with no thermal terms, above the reactants' complex. None is on the paths above.", "list": [{"between": ["the products' complex", "an adduct"], "is_a_saddle": true, "energy_kJ_per_mol": 90.3, "changing_bonds_ang": ["Si–O 2.16"]}, {"between": ["intermediate 1", "an adduct"], "is_a_saddle": true, "energy_kJ_per_mol": 94.6, "changing_bonds_ang": ["O–H 1.22", "O–H 1.20", "O–H 1.03", "O–H 1.52"]}]}, "starts_in_the_search": 10394, "series": ["Rings of O and Si(OH)₂, in which what changes is the ring's size", "Si(OH)₂–O in the ring Si(OH)₂O(Si(OH)₂O)₃ with each etchant"], "structures_ang": {"the separate cluster": ["O -1.624 3.190 -0.318", "Si -1.200 1.639 -0.131", "O -2.558 0.746 0.064", "O -0.313 1.378 1.206", "Si 0.744 0.370 1.949", "O 0.744 0.595 3.554", "O 2.270 0.676 1.484", "O 0.301 -1.152 1.548", "Si -0.327 -2.067 0.347", "O 0.066 -3.630 0.513", "O -1.952 -2.040 0.380", "O 0.244 -1.449 -1.058", "Si 0.665 -0.096 -1.854", "O 2.193 0.225 -1.349", "O 0.527 -0.235 -3.463", "O -0.345 1.110 -1.422", "H -0.971 3.853 -0.590", "H -3.277 0.826 -0.582", "H -0.074 0.477 4.060", "H 2.463 0.553 0.531", "H 0.997 -3.896 0.552", "H -2.369 -1.156 0.315", "H 2.697 0.932 -1.783", "H 1.099 -0.848 -3.950"], "the reactants' complex": ["O -2.563 -1.033 -2.167", "Si -1.081 -1.585 -1.823", "O -0.818 -2.819 -2.856", "O -1.002 -2.098 -0.274", "Si -0.933 -1.727 1.311", "O -2.084 -0.644 1.688", "O -1.199 -3.055 2.220", "O 0.548 -1.141 1.654", "Si 1.607 0.084 1.420", "O 1.461 1.159 2.636", "O 3.126 -0.478 1.408", "O 1.249 0.798 0.001", "Si 0.851 0.899 -1.564", "O 2.276 1.000 -2.371", "O -0.043 2.220 -1.839", "O 0.075 -0.454 -2.029", "F -3.472 0.262 -0.190", "O -1.177 1.830 2.521", "O 4.378 -0.233 -0.959", "O -2.042 2.476 -0.136", "H -3.001 -0.502 -1.428", "H 0.079 -3.176 -2.940", "H -2.691 -0.299 0.944", "H -0.521 -3.747 2.254", "H 0.540 1.503 2.750", "H 3.635 -0.404 0.553", "H 2.290 0.960 -3.339", "H -0.825 2.358 -1.220", "H -1.648 2.214 3.276", "H -1.583 0.943 2.374", "H 5.146 0.357 -0.910", "H 3.732 0.236 -1.534", "H -1.688 2.423 0.776", "H -2.621 1.671 -0.206"], "saddle 1": ["O -2.256 1.216 -0.256", "Si -2.040 -0.395 -0.459", "O -3.439 -1.105 -0.901", "O -1.023 -0.678 -1.697", "Si 0.422 -0.147 -2.272", "O 1.323 -1.389 -2.820", "O 0.163 0.869 -3.514", "O 1.177 0.613 -1.044", "Si 1.919 0.340 0.398", "O 3.566 0.307 0.453", "O 1.712 1.884 1.086", "O 1.049 -0.459 1.526", "Si -0.344 -1.036 2.114", "O -0.139 -2.533 2.705", "O -0.889 -0.110 3.345", "O -1.453 -1.044 0.908", "F 2.252 -1.621 -0.392", "O 1.432 -3.740 0.896", "O -1.726 2.624 -2.637", "O -0.871 2.235 1.808", "H -1.775 1.660 0.497", "H -4.208 -1.023 -0.317", "H 1.839 -1.744 -2.054", "H -0.511 1.572 -3.321", "H 3.923 -0.518 0.088", "H 2.114 2.617 0.598", "H 0.414 -3.110 2.109", "H -1.005 0.828 3.076", "H 0.942 -4.279 0.258", "H 1.746 -2.946 0.382", "H -1.351 3.494 -2.431", "H -1.964 2.237 -1.764", "H -1.092 3.138 2.081", "H 0.091 2.246 1.554"], "intermediate 1": ["O -2.143 2.725 0.103", "Si -1.534 1.744 -1.038", "O -2.254 2.075 -2.469", "O -1.759 0.184 -0.630", "Si -1.285 -1.127 0.227", "O -0.742 -2.222 -0.868", "O -2.623 -1.799 0.910", "O -0.199 -0.774 1.346", "Si 1.414 -0.146 1.489", "O 0.826 1.042 2.536", "O 1.959 -1.671 1.972", "O 1.563 0.188 -0.140", "Si 1.516 1.270 -1.330", "O 1.769 0.568 -2.774", "O 2.696 2.402 -1.229", "O 0.053 2.015 -1.286", "F 3.026 0.477 1.777", "O 1.286 -3.620 0.176", "O -0.091 -1.275 -3.361", "O -1.711 1.939 2.606", "H -2.008 2.452 1.056", "H -3.222 2.062 -2.515", "H -0.005 -2.813 -0.543", "H -3.081 -1.294 1.599", "H -0.788 1.569 2.606", "H 2.905 -1.682 2.181", "H 1.100 -0.118 -3.047", "H 2.801 2.882 -0.395", "H 0.991 -4.413 0.648", "H 1.563 -2.983 0.883", "H -0.366 -1.639 -2.484", "H -0.886 -0.844 -3.712", "H -2.284 1.191 2.830", "H 1.511 1.635 2.877"], "saddle 2": ["O 2.582 2.998 -0.684", "Si 1.517 2.091 0.161", "O 1.486 2.776 1.636", "O 2.052 0.551 0.226", "Si 1.714 -1.034 0.065", "O 1.267 -1.665 1.499", "O 3.061 -1.792 -0.449", "O 0.556 -1.219 -1.061", "Si -0.926 -1.686 -1.528", "O -1.603 -0.813 -2.725", "O -1.868 -2.507 -0.463", "O -1.649 0.064 -0.044", "Si -1.520 1.596 -0.431", "O -2.185 1.782 -1.938", "O -2.304 2.634 0.582", "O 0.047 2.111 -0.530", "F -0.497 -2.999 -2.440", "O -0.967 -0.461 2.402", "O 2.301 -3.721 -2.225", "O -0.825 2.202 2.930", "H 2.931 2.649 -1.517", "H 0.683 2.610 2.194", "H 0.460 -1.275 1.929", "H 2.892 -2.538 -1.079", "H -1.895 0.107 -2.546", "H -2.284 -1.901 0.172", "H -1.970 2.565 -2.467", "H -1.933 2.650 1.492", "H -1.627 -1.021 2.837", "H -1.311 -0.289 1.460", "H 1.346 -3.554 -2.342", "H 2.355 -4.632 -1.896", "H -0.895 1.213 2.946", "H -0.993 2.507 3.834"], "the products' complex": ["O -1.275 -0.662 2.139", "Si -1.017 -1.779 0.974", "O -1.522 -3.245 1.478", "O 0.573 -1.802 0.603", "Si 2.026 -1.095 0.868", "O 3.034 -1.441 -0.360", "O 2.707 -1.670 2.230", "O 1.794 0.514 0.993", "Si 0.833 1.790 0.647", "O -0.703 1.548 0.931", "O 1.193 2.208 -0.901", "O -2.135 1.063 -1.141", "Si -2.048 -0.477 -1.673", "O -0.884 -0.726 -2.779", "O -3.414 -0.880 -2.475", "O -1.856 -1.459 -0.376", "F 1.425 2.974 1.586", "O -0.798 3.070 -2.461", "O 0.792 -0.976 4.083", "O 1.731 -0.054 -2.364", "H -1.089 0.278 1.790", "H -1.125 -3.632 2.272", "H 2.741 -1.038 -1.213", "H 2.145 -1.499 3.027", "H -1.609 1.289 -0.291", "H 0.480 2.631 -1.458", "H 0.004 -0.815 3.518", "H -4.261 -0.788 -2.014", "H -1.430 2.401 -2.105", "H -1.188 3.930 -2.243", "H 1.004 -0.109 4.462", "H 2.168 0.110 -3.214", "H 1.642 0.832 -1.934", "H 0.061 -0.490 -2.600"]}, "run_times": ["search by a learned potential (OrbMol-v2) plus a model of solvation (34 atoms): 993 s on 32 vCPUs (Intel Xeon).", "convergence of saddles, with the descents to their ends, by B3LYP-D4 in C-PCM water, in PySCF, 4 runs (34 atoms): 1,290 to 2,340 s each on 16 vCPUs (AMD EPYC, Intel Xeon).", "relaxation of the lowest candidates by B3LYP-D4 in C-PCM water, in PySCF, 5 runs (24 to 34 atoms): 396 to 1,112 s each on 16 vCPUs (AMD EPYC).", "vibrations by B3LYP-D4 in C-PCM water, in PySCF, 12 runs (24 to 34 atoms): 601 to 1,187 s each on 32 vCPUs (AMD EPYC, Intel Xeon).", "def2-TZVPD single points in PySCF, in four functionals in SMD water, and in ωB97M-V also in C-PCM and a vacuum, 7 runs (34 atoms): 710 to 1,209 s each on 16 vCPUs (AMD EPYC, Intel Xeon).", "search by a learned potential (OrbMol-v2) plus a model of solvation, 3 runs (10 to 26 atoms): 170 to 412 s each on 16 vCPUs (AMD EPYC, Intel Xeon).", "relaxation of the lowest candidates by B3LYP-D4 in C-PCM water, in PySCF, 2 runs (2 to 10 atoms): 12 to 149 s each on 4 vCPUs (AMD EPYC, Intel Xeon).", "vibrations by B3LYP-D4 in C-PCM water, in PySCF, 2 runs (2 to 10 atoms): 7 to 75 s each on 4 vCPUs (AMD EPYC, Intel Xeon).", "search by a learned potential (OrbMol-v2) plus a model of solvation (2 atoms): 11 s on 4 vCPUs (AMD EPYC).", "def2-TZVPD single points in PySCF, in four functionals in SMD water, and in ωB97M-V also in C-PCM and a vacuum, 2 runs (24 to 26 atoms): 800 to 920 s each on 8 vCPUs (AMD EPYC).", "def2-TZVPD single points in PySCF, in four functionals in SMD water, and in ωB97M-V also in C-PCM and a vacuum, 2 runs (2 to 10 atoms): 11 to 136 s each on 4 vCPUs (AMD EPYC, Intel Xeon)."]}